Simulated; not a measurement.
{"formula": "Ni3Ir", "space_group": "R-3m", "property": "magnetic ground state among collinear orders", "method": {"name": "r²SCAN", "program": "dft", "known_error": "On metals of V to Ni other than oxides and halides in our tests, it told rightly whether a magnet has a net moment or is an antiferromagnet in 82 of 96, made strong magnets' net moments 14% too large on average, and gave moments to 13 of 22 that have no magnetic order. Its competing phases and elements may have used any of our builds. Put on one zero, their energies agreed within 0.13 meV per atom in nine of ten, but about one magnetic run in fifty ended in another state."}, "notes": ["The moments are spins alone, and a site's is that within a sphere whose radius is about 0.4 of its atom's shortest bond.", "A label such as Ni1 counts that element's sites, in the structure's order.", "The values with spin–orbit coupling rest on a further run, with no atom moved and the spins started along c. All the others leave it out.", "Moments that are too large can reverse the polarisation's sign, as they do in iron.", "In our tests r²SCAN made most magnetic metals' net moments too large, a few by over half. A weak moment can be several times too large, and even a large one may not be real."], "caution": "Some of these results are doubtful; see the notes after them.", "structure": {"cell": {"a": 2.591, "c": 24.456}, "sites": [["Ni", "3a", 0, 0, 0], ["Ni", "6c", 0, 0, 0.2534], ["Ir", "3b", 0, 0, 0.5]], "relaxed_in": "r²SCAN", "starting_structure": "a calculated one from the Alexandria database"}, "values": {"magnetic_order": "ferromagnetic", "kind_of_order_is_decided_in_this_method": true, "net_moment_μB_per_formula_unit": 2.9, "magnetisation_T": 0.71, "site_moments_μB": {"Ni1": 0.87, "Ni2": 0.9, "Ir": 0.44}, "spin_polarisation_at_fermi_level_percent": -57, "with_spin_orbit": {"sizes_of_spin_moments_μB": {"Ni": 0.87, "Ir": 0.36}, "net_spin_moment_μB_per_formula_unit": 2.77}, "without_it_on_the_same_k_points": {"sizes_of_spin_moments_μB": {"Ni": 0.89, "Ir": 0.42}, "net_spin_moment_μB_per_formula_unit": 2.87}, "list_of_orders": [{"order": "parallel spins", "energy_meV_per_magnetic_atom": 0}, {"order": "spins opposed in none of the Ni1–Ni2 pairs at 2.46 Å and 1/3 of the Ni2–Ni2 pairs at 4.49 Å (no moment on Ir)", "energy_meV_per_magnetic_atom": 21}, {"order": "spins opposed in half of the Ni1–Ni2 pairs at 2.46 Å and none of the Ni2–Ni2 pairs at 4.49 Å", "energy_meV_per_magnetic_atom": 46}]}, "ground_state": {"method": "r²SCAN", "program": "dft", "energy_above_hull_meV_per_atom": 73}, "notes_on_the_results": {"notes": ["By their coarse meshes of k-points, the list's energies can be several meV off.", "The polarisation is averaged over about 0.1 eV, and is negative since it favours the minority spin.", "Another structure of this formula, one from Alexandria in space group Pnma, lies 58 meV per atom below the crystal.", "This is the lowest state found from 13 collinear starts. The list's distances and energies, per Ni, are from rougher runs with fewer k-points, on the structure relaxed from parallel spins. With the two compared states relaxed and with the full k-points, the best other state lies 12.8 meV per Ni higher. The list leaves out further states, from +51 up."]}}